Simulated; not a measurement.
{"formula": "C7H14N4O3", "space_group": "P-1", "property": "effective masses", "method": {"name": "r²SCAN+rVV10 without spin–orbit coupling or phonons, as the bare bands' conductivity masses, averaged over each edge's carriers at 300 K", "program": "The DFT code and BoltzTraP2 26.3.1"}, "notes": ["A carrier's mass is the harmonic mean over directions.", "The distance to the next band is the least at one k-point, among the states within 0.1 eV of the edge.", "Coordinates of k are in the reciprocal axes of the conventional cell.", "The remaining notes are on the crystal's structure and ground state.", "In a crystal of molecules, the gap in r²SCAN+rVV10 was typically 35 to 45% narrower than by G₀W₀ in our tests."], "caution": "Some of these results are doubtful; see the notes after them.", "values": {"electron_mass_mₑ": 2.4, "electron_masses_by_direction_mₑ": {"at 2° from [10−1]": 1.1, "at 5° from [101]": 3.0, "at 2° from the normal to the ac plane": 34}, "electron_density_of_states_mass_mₑ": 3.4, "effective_density_of_conduction_states_at_300_K_per_cm3": 1.6e+20, "conduction_bottom_at": "zone-boundary point k = (0, 0, 0.5)", "distance_to_the_next_conduction_band_eV": 0.26, "hole_mass_mₑ": 9.2, "hole_masses_by_direction_mₑ": {"at 3° from [101]": 3.8, "at 7° from [110]": 29, "at 9° from [011]": 36}, "hole_density_of_states_mass_mₑ": 10, "effective_density_of_valence_states_at_300_K_per_cm3": 8.4e+20, "valence_top_at": "zone-boundary point k = (0, 0.5, −0.5)", "distance_to_the_next_valence_band_eV": 0.01}, "structure": {"cell": {"a": 7.887, "b": 8.231, "c": 8.585, "alpha": 103.66, "beta": 105.26, "gamma": 114.08}, "sites": [["C", "2i", 0.0054, 0.2235, 0.1803], ["C", "2i", 0.0475, 0.8412, 0.3614], ["C", "2i", 0.2268, 0.7454, 0.189], ["C", "2i", 0.2219, 0.8901, 0.309], ["C", "2i", 0.3866, 0.7973, 0.1393], ["C", "2i", 0.4101, 0.6624, 0.01], ["C", "2i", 0.4741, 0.8743, 0.6693], ["H", "2i", 0.0535, 0.1164, 0.7097], ["H", "2i", -0.04, 0.6871, 0.3302], ["H", "2i", 0.095, 0.6566, 0.6556], ["H", "2i", 0.1001, 0.9221, 0.501], ["H", "2i", 0.1566, 0.4937, 0.382], ["H", "2i", 0.1082, 0.5963, 0.1371], ["H", "2i", 0.1586, 0.1447, 0.0514], ["H", "2i", 0.2992, 0.382, 0.2102], ["H", "2i", 0.3913, 0.6907, 0.8902], ["H", "2i", 0.344, 0.9741, 0.8239], ["H", "2i", 0.3833, 0.4825, 0.5998], ["H", "2i", 0.404, 0.2973, 0.5472], ["H", "2i", 0.2971, 0.5138, -0.0233], ["H", "2i", 0.4388, 0.3194, 0.936], ["O", "2i", 0.1561, 0.9389, 0.8943], ["O", "2i", 0.3318, 0.7033, 0.6098], ["O", "2i", 0.4382, 0.41, 0.647], ["N", "2i", 0.0227, 0.3692, 0.3073], ["N", "2i", 0.1617, 0.2598, 0.1322], ["N", "2i", 0.3676, 0.075, 0.3785], ["N", "2i", 0.4677, 0.015, 0.7882]], "relaxed_in": "r²SCAN+rVV10", "starting_structure": "a measured one from the Crystallography Open Database"}, "ground_state": {"method": "r²SCAN+rVV10", "program": "dft", "energy_above_hull_meV_per_atom": 80, "magnetic_order": "none"}, "notes_on_the_results": {"notes": ["The remaining notes are on the crystal's structure and ground state.", "Its volume ends 8% smaller than in the measured structure from which it began. The calculation leaves out thermal and zero-point expansion."], "on_the_method": {"known_error": "We have no test on crystals of molecules or on bands as narrow as its holes', whose masses depend strongly on the functional, and whose real carriers often hop as small polarons."}}, "run_times": {"this_property": ["r²SCAN+rVV10 single point with band energies, 5 runs (56 atoms, 3×3×3 k-mesh): from 12 s (bands at 68 k-points) to 41 s (bands at 320 k-points) on 16 vCPUs, summing to 2.2 min.", "BoltzTraP2, band interpolation and Boltzmann transport (56 atoms, 6 bands, 366 irreducible k-points): 8 s on 4 vCPUs (AMD EPYC).", "Together these used 36 vCPU-minutes."]}}